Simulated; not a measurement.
{"formula": "Ta2W2Ru", "space_group": "I4/mmm", "property": "Bader charges", "method": {"name": "r²SCAN, with Bader's analysis of the density", "program": "our DFT code", "known_error": "In our tests on over 100 crystals, our DFT code's and VASP's mean charges of an element differed by 0.01 e in the median, and by about 0.3 e at most, in perchlorates, where our DFT code's match a calculation with all the electrons."}, "notes": ["A Bader charge is not an oxidation state: in a salt it's usually smaller, and in an alloy it also counts how the atoms share the space.", "Our own script averages the atoms' charges, and gives any maximum of the density on a bond between two like atoms of a non-metal or metalloid to those atoms.", "Electrons between the atoms, as in an electride, count as an atom's unless the density has a maximum there.", "The values leave out spin–orbit coupling."], "structure": {"cell": {"a": 3.185, "c": 15.976}, "sites": [["Ta", "4e", 0, 0, 0.401], ["W", "4e", 0, 0, 0.2017], ["Ru", "2a", 0, 0, 0]], "relaxed_in": "r²SCAN", "starting_structure": "a calculated one from the Alexandria database"}, "values": {"mean_charges_e": {"Ta": 0.98, "W": -0.36, "Ru": -1.25}, "mean_basin_volumes_Å3": {"Ta": 14.0, "W": 17.2, "Ru": 18.6}}, "ground_state": {"method": "r²SCAN", "program": "our DFT code", "energy_above_hull_meV_per_atom": 23, "magnetic_order": "none"}, "run_times": {"this_property": ["Our DFT code, r²SCAN single point with Bader charges (5 atoms, 1,024 k-points): 24 s on 4 vCPUs (AMD EPYC)."]}}